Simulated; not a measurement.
{"property": "binding of a point defect to a dislocation", "host": "SiC", "host_structure": "zinc-blende", "dislocation": "Lomer edge dislocation", "burgers_vector": "1/2⟨110⟩, 3.08 Å long", "line": "⟨110⟩", "glide_plane": "{001}", "core": "C core", "form": "5/7 ring (rings as seen along the line)", "defect": "As in place of Si", "series": ["Substitutes for Si, and its vacancy, at the Lomer edge dislocation (C core) in 3C-SiC, by defect", "As in place of Si at the dislocations of 3C-SiC, by dislocation"], "definition": "The defect's energy in the perfect crystal less that at its best place found at the core, each over the same cell without it, so that a positive value means attraction. The defect is defined by the atoms added and removed, and may take any shape. The main value has the Fermi level at the middle of each method's own gap, and on each side the charge that HSE06 makes stable there, among those found. The cores' own bands keep their filling.", "cell": "A periodic cell of 560 atoms, 12.3 Å long along the line, has two straight dislocations of opposite sign. Each lies 15 Å from the nearest other, and the cell was strained to cancel its mean stress, except along the line. The two cores are chemically unlike. One dislocation takes the defect.", "method": "Plane-wave PAW DFT in our DFT code, at 0 K, with no vibrations or spin–orbit coupling. Every run has a cutoff of 330 eV (the middle of its fade, and below the program's default for many elements) and Gaussian smearing of 0.01 eV. r²SCAN relaxed the structures, at its own lattice. The values in HSE06 and a dielectric-dependent r²SCAN hybrid (15.3% exact exchange, which is 1/ε∞ in r²SCAN) are single points on those. Each supercell's energy follows our DFT code's search for lower electronic states, magnetic ones included. The reference is a perfect supercell of 576 atoms with the same length along the line. Forces are under 0.02 eV/Å, at the k-point (¼, ¼, ¼). Charged cells have Kumagai and Oba's correction, with r²SCAN's static permittivity (a mean of 9.8), and the two cells are aligned by the potential at the atoms farthest from the cores. A charge counts only where our own test finds its carriers bound to the defect, and not spread through the cell or along a core. A carrier that only a hybrid's own relaxation would trap is missed.", "search": "At the core the learned potential PET-MAD made 55 relaxations, from unlike sites and from random leaps. At each charge of the main search another learned potential relaxed 32 starts. DFT relaxed 19 structures: the lowest of those and some sites picked for their strain or bonding, and at other charges its own lowest and some with a bond opened. The perfect crystal was searched likewise, with 3 in DFT.", "known_errors": "This kind of calculation missed its small check against measurements. In Si, r²SCAN binds neutral O 44% and neutral B 90% more strongly than measured, and neutral Au 53% more weakly, though measurements average over sites. A weaker check of sites, mostly against images of nitride alloys, passed with 9 of 10: in eight cases in GaN, AlN and diamond (four from one experiment) r²SCAN puts the solute on the observed side of the core, as its size alone would, and in GaN it picks the dislocation that gathers more Al, but not the one that gathers more Mg. Binding energies in other hosts, and the charge levels, are unchecked. In 15 repeats, a cell with 1.8 times the atoms changed r²SCAN's binding by 0.025 eV (3%) on average, and by up to 0.08 eV (20%) for a charged dopant in GaAs. In 5, a longer line changed it by 0.016 eV (1%) on average. In 29 random cases, two searches from different seeds, one twice as wide and neither with exchanges of atoms, gave main values within 0.05 eV in 25. For a vacancy and an interstitial in SiC they differed by 0.6 and 0.7 eV (19 and 66%). In 6 cases the energy at some charge differed by over 0.1 eV, so the other charges and the levels are less sure. On 67 bindings in 14 semiconductors, r²SCAN in VASP differed by 0.024 eV (2%) on average, and at most by 0.18 eV (43%), for Cu in InP. That leaves out five in which VASP ended in another spin state, and those in which it gave no value. In 58 tests of r²SCAN, PBEsol and RPBE on small cells, these settings gave forces within 0.5% of those at 600 eV with the default cores.", "doubts": ["Some of these results are doubtful; see the notes after them."], "charge": {"at_the_core": 1, "in_the_perfect_crystal": 1}, "binding_energy_eV": {"r²SCAN": 0.09, "HSE06": 0.08, "dielectric-dependent r²SCAN hybrid": 0.07}, "agreement": "All find attraction. They span 0.02 eV, or 25% of their mean size.", "by_charge": {"+1": {"r²SCAN at the core": "4 C at 1.91–2.11 Å, 0.0 μB", "r²SCAN in the perfect crystal": "4 C at 1.93 Å, 0.0 μB", "binding_eV": {"r²SCAN": 0.09, "HSE06": 0.08}}, "0": {"r²SCAN at the core": "4 C at 2.02–2.46 Å, 1.0 μB", "r²SCAN in the perfect crystal": "leaves electrons in a band"}, "−1": {"r²SCAN at the core": "4 C at 2.05–2.50 Å, 0.0 μB, but not stable while the clean core is neutral, so the core itself may hold these carriers", "r²SCAN in the perfect crystal": "leaves electrons in a band"}, "−3": {"r²SCAN at the core": "leaves electrons in a band", "r²SCAN in the perfect crystal": "not calculated"}}, "charge_levels": {"about": "Transitions between the charges that count, in eV above the perfect crystal's valence edge, so with no shallow, hydrogen-like ones. HSE06 has only the charges that r²SCAN makes stable, or nearly so, in or near its gap, at the core or in the crystal. The core's are given only within the window in which the clean core stays neutral, as judged by the clean array's bands and by opening a bond to trap two carriers.", "r²SCAN": {"crystal's_gap": 1.72, "in_the_perfect_crystal": "none found", "window": [0.34, 1.66], "at_the_core": {"+1/0": 1.54}, "binding_eV_with_the_Fermi_level_at_the_window's_ends": [0.09, 0.22]}, "HSE06": {"crystal's_gap": 2.23, "in_the_perfect_crystal": "none found", "window": [0.34, 2.18], "at_the_core": {"+1/0": 2.11}, "binding_eV_with_the_Fermi_level_at_the_window's_ends": [0.08, 0.15]}}, "by_place": {"about": "r²SCAN's binding at each unlike place that it relaxed, with the charge +1 there and in the perfect crystal. ", "columns": ["x from the core's middle (Å)", "y", "the clean site's volume (% over the crystal's)", "nearest atoms", "binding (eV)"], "rows": [[2.0, -1.0, 8.5, "4 C at 1.91–2.11 Å", 0.09], [1.3, 1.4, -6.4, "4 C at 1.83–1.96 Å", 0.08], [-7.2, 1.0, 1.7, "4 C at 1.87–2.03 Å", 0.08], [0.0, -3.1, 19.8, "4 C at 1.98–2.13 Å", 0.05], [5.2, -1.1, 3.1, "4 C at 1.88–2.06 Å", 0.03], [7.6, 5.5, 0.0, "4 C at 1.90–1.95 Å", 0.02, "between the dislocations"], [0.0, 3.7, -10.2, "4 C at 1.85–1.86 Å", -0.11]]}, "structures_in_r²SCAN": {"about": "Of the main states. Atoms are given in Å from the guest, with z along the line, and at the core y normal to {001}. The crystal's nearest neighbours are 1.89 Å apart. A Löwdin charge depends on its basis, and suits only a comparison of the two places.", "clean_core": {"period_ang": 3.08, "in_6.16_ang_of_line": {"rings_of_3_4_5_or_7_atoms": {"5": 4, "7": 4}, "atoms_without_their_four_usual_neighbours": {"C bonded to 1 C and 3 Si": 4}}, "shortest_and_longest_bonds_ang": {"Si–C": [1.79, 2.07], "C–C": [1.64, 1.64]}, "least_and_greatest_bond_angle_deg": [92, 129]}, "at_the_core": {"ang_from_the_core's_middle": 2.2, "side": "away from the extra half-plane (stretched)", "clean_site's_Voronoi_volume_percent_over_the_crystal's": 8.5, "clean_site's_neighbours": {"C": 4}, "electron's_potential_energy_at_the_clean_site_over_the_far_atoms'_eV": -0.34, "nearest_atoms": "4 C at 1.91–2.11 Å", "ang_off_its_site": 0.02, "host_atoms_that_moved_over_0.3_bonds": 0, "Lowdin_charge_e": 1.08, "moment_added_to_the_cell_muB": 0.0, "charge_correction_eV": 0.09, "atoms": ["As 0.00 0.00 0.00", "C -1.21 1.48 0.00", "C -0.23 -1.14 1.58", "C -0.23 -1.14 -1.58", "C 1.83 1.06 0.00", "Si -0.72 2.48 1.57", "Si -0.72 2.48 -1.57", "Si 1.31 -2.32 1.55", "Si 1.31 -2.32 -1.55", "Si -0.01 0.02 3.11", "Si -0.01 0.02 -3.11", "C -2.83 1.43 0.00", "Si 3.21 -0.16 0.00", "Si -2.05 -2.19 -1.54", "Si -2.05 -2.19 1.54", "Si 2.11 2.14 1.56", "Si 2.11 2.14 -1.57"]}, "in_the_perfect_crystal": {"nearest_atoms": "4 C at 1.93 Å", "ang_off_its_site": 0.0, "host_atoms_that_moved_over_0.3_bonds": 0, "Lowdin_charge_e": 1.17, "moment_added_to_the_cell_muB": 0.0, "charge_correction_eV": 0.09, "atoms": ["As 0.00 0.00 0.00", "C -1.82 -0.64 0.00", "C 0.91 -0.64 1.57", "C 0.91 -0.64 -1.57", "C 0.00 1.93 0.00", "Si -0.01 0.01 3.11", "Si -0.01 0.01 -3.11", "Si -2.69 0.01 1.56", "Si 2.70 0.01 -1.55", "Si -2.69 0.01 -1.56", "Si -0.90 2.53 -1.56", "Si 0.89 -2.55 1.55", "Si 2.70 0.01 1.55", "Si -0.90 2.53 1.56", "Si 0.89 -2.55 -1.55", "Si -1.79 -2.55 0.00", "Si 1.81 2.53 0.00"]}}, "notes_on_the_results": {"doubts": ["So whatever happens over about 5 Å from a core may owe more to the cell than to a lone dislocation."]}, "run_times": ["r²SCAN relaxation of the host alone in the dipole's cell, with a search for lower electronic states, in our DFT code (560 atoms): 261 s on 16 vCPUs (AMD EPYC).", "a search of a defect's sites and shapes, with the learned potential PET-MAD, 2 runs (560 to 576 atoms): 193 to 281 s each on 16 vCPUs (AMD EPYC).", "r²SCAN relaxation of the defect in the dipole's cell, with a search for lower electronic states, in our DFT code, 19 runs (560 atoms): 19 to 41 s each on one H100.", "relaxations with a learned potential, and not DFT, 7 runs (560 to 576 atoms): 3 to 10 s each on one shared H100.", "HSE06 single point of the defect in the dipole's cell, with a search for lower electronic states, in our DFT code, 3 runs (560 atoms): 34 to 38 s each on one H100.", "HSE06 single point of the host alone in the dipole's cell, with a search for lower electronic states, in our DFT code (560 atoms): 32 s on one H100.", "r²SCAN relaxation of carriers that the clean core traps, in the dipole's cell, with a search for lower electronic states, in our DFT code, 2 runs (560 atoms): 290 to 336 s each on 16 vCPUs (AMD EPYC).", "dielectric-dependent r²SCAN hybrid single point of the defect in the dipole's cell, with a search for lower electronic states, in our DFT code (560 atoms): 41 s on one H100.", "dielectric-dependent r²SCAN hybrid single point of the host alone in the dipole's cell, with a search for lower electronic states, in our DFT code (560 atoms): 39 s on one H200.", "r²SCAN relaxation of the host alone in the perfect supercell, with a search for lower electronic states, in our DFT code (576 atoms): 245 s on 16 vCPUs (AMD EPYC).", "r²SCAN relaxation of the defect in the perfect supercell, with a search for lower electronic states, in our DFT code, 3 runs (576 atoms): 19 to 37 s each on one H100.", "HSE06 single point of the defect in the perfect supercell, with a search for lower electronic states, in our DFT code (576 atoms): 34 s on one H100.", "HSE06 single point of the host alone in the perfect supercell, with a search for lower electronic states, in our DFT code (576 atoms): 29 s on one H200.", "dielectric-dependent r²SCAN hybrid single point of the defect in the perfect supercell, with a search for lower electronic states, in our DFT code (576 atoms): 42 s on one H100.", "dielectric-dependent r²SCAN hybrid single point of the host alone in the perfect supercell, with a search for lower electronic states, in our DFT code (576 atoms): 36 s on one H200."]}